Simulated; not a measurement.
{"formula": "CuPdSe4", "space_group": "P2/c", "property": "band gap", "method": {"name": "HSE06, without phonons or spin–orbit coupling", "program": "dft", "known_error": "In our tests HSE06 closed several narrow gaps, of up to 0.3 eV, and an optical one of 0.75 eV. A zero can also be false where the real crystal has a lower symmetry."}, "notes": ["The calculation keeps the crystal's symmetry, so it could miss a gap that needs orbitals or charges to order, or atoms to pair."], "structure": {"cell": {"a": 7.941, "b": 4.016, "c": 9.182, "beta": 122.71}, "sites": [["Cu", "2e", 0, 0.0332, 0.25], ["Pd", "2b", 0.5, 0.5, 0], ["Se", "4g", 0.1981, 0.4101, 0.7107], ["Se", "4g", 0.2915, 0.0958, 0.5368]], "relaxed_in": "r²SCAN", "starting_structure": "a calculated one from the Alexandria database"}, "values": {"band_gap_eV": 0.0}, "ground_state": {"method": "r²SCAN", "program": "dft", "energy_above_hull_meV_per_atom": 50, "band_gap_eV": 0.0, "magnetic_order": "none"}, "run_times": {"this_property": ["HSE06 single point with band energies (12 atoms, 72 k-points, bands at 9 k-points): 62 s on 16 vCPUs (Intel Xeon).", "HSE06 single point (12 atoms, 72 k-points): 54 s on 16 vCPUs (Intel Xeon Platinum 8488C).", "Together these used 31 vCPU-minutes."]}}